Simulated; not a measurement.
{"conductor": "Os (hcp)", "space_group": "P6_3/mmc (194)", "shape": "a free-standing (0001) film", "atoms_in_the_bare_cut's_repeat": "Os14", "nominal_thickness_nm_at_r²SCAN's_lattice": 3.02, "series": ["The (0001) films of Os (hcp)", "Conductors' bare films of about 3 nm in thickness"], "about": "The ballistic conductance counts the channels that are open along the current, with the atoms at rest. It's the most that this perfect periodic structure could pass, with ideal contacts, and isn't a resistivity: a real line conducts far less once it's longer than a mean free path, and roughness can scatter its surface's states most.", "method": "Plane-wave PAW DFT in VASP, in r²SCAN, PBEsol, RPBE and PBEsol+SOC, at 450 eV, with the datasets Os, about 15 Å of vacuum and no dipole correction. The structure is r²SCAN's, and in PBEsol and RPBE it's scaled evenly to that method's own bulk volume, without being relaxed again. PBEsol+SOC adds spin–orbit coupling to PBEsol's converged potential, without further self-consistency. The self-consistent run, which gives the work function, has a Gaussian smearing of 0.06 eV, and k-points that span 60 Å or more. In its fixed potential we took the bands and their slopes at 1362 k-points in r²SCAN, on a mesh that is 3 times as fine near the Fermi level. Our own script then continued each level linearly across its cell of that mesh, found the chemical potential at 300 K, and averaged the number of open channels over the electrons' energies. The bulk's values are calculated likewise, along the same direction. The nominal thickness is that of a layer that holds the conductor's atoms at the bulk's mean volume for an atom. The excess energy is at 0 K, over as much of the bulk crystal as its atoms make. 1 fΩ m² is 10⁻¹⁵ Ω m², and one quantum is 77.5 µS.", "structure_found_by": "It's a flat cut through the crystal. It keeps r²SCAN's bulk lattice along its plane, in the shortest repeat. PBEsol relaxed all its atoms, both as cut and from a shaken start with no symmetry. The shaken one ended no lower, to within 6 meV, so r²SCAN then relaxed the other. Longer repeats and other packings weren't searched, so it needn't be the lowest form, and a real film might reconstruct or break up. r²SCAN's relaxation has 0.1 eV of smearing, and k-points that span 40 Å or more. With those it also tried a start with parallel moments and one with mixed signs. No moment of 0.1 μB stayed that lowers the cell by 3 meV, so the final runs start with no spin.", "tests": "Our sums gave free electrons' exact conductance within 1% in one, two and three dimensions, but they can miscount at a node or a small gap, usually upwards, unless the mesh there is very fine. Several metals' bulk conductances are within about 1% of those that a second code, our DFT code, gave by another method, and CoSi's and CuAl2's within 3%. A finer mesh moved most tested bulks' by at most about 1%. In seven films, of Cu, Ru, Mo, NiAl, MoP, CoSi and NbAs, a cutoff of 600 eV, 5 Å more vacuum, denser k-points or a finer mesh for the bands moved r²SCAN's conductance by at most 1.1%, its excess energy by 0.4% and its work function by 0.03 eV (0.7%). ", "lab_check": "The conductance hasn't been checked against measurements. The work functions missed our check, on 24 clean faces of ten elements, in films of 1.5 nm or more, against Derry, Kern and Worth's recommended values (as arXiv:1902.07811 quotes them). On average r²SCAN's were 0.28 eV (5.9%) off, PBEsol's 0.20 eV (4.2%) and RPBE's 0.41 eV (8.7%), mostly too low, where our mark was 5%. Their changes between faces were 38 to 43% off, against a mark of 35%, though about 89% had the right sign.", "results": {"r²SCAN": {"ballistic_conductance_along": {"[11-20]": {"in_quanta_of_2e2_over_h_per_nm_of_width": 48.2, "per_area_of_the_cross_section_per_fOhm_m2": 1.24, "the_bulk's_per_fOhm_m2": 1.17, "over_the_bulk's": 1.05, "quanta_with_the_chemical_potential_shifted_by_eV": {"-0.2": 48.5, "-0.1": 47.4, "+0.1": 48.6, "+0.2": 50.4}, "conductivity_over_the_bulk's_if_all_states_had_one_lifetime": 0.984}, "[1-100]": {"in_quanta_of_2e2_over_h_per_nm_of_width": 47.2, "per_area_of_the_cross_section_per_fOhm_m2": 1.21, "the_bulk's_per_fOhm_m2": 1.12, "over_the_bulk's": 1.08, "quanta_with_the_chemical_potential_shifted_by_eV": {"-0.2": 47.9, "-0.1": 46.6, "+0.1": 47.3, "+0.2": 48.6}, "conductivity_over_the_bulk's_if_all_states_had_one_lifetime": 0.984}}, "density_of_states_at_the_chemical_potential_per_eV_and_atom_of_the_conductor": 0.609, "the_bulk's_density_of_states": 0.577, "work_function_eV": 5.36, "excess_energy_eV_per_atom": 0.185, "excess_energy_per_nominal_surface_J_m2": 3.18}, "PBEsol": {"lengths_scaled_by": 0.9967, "ballistic_conductance_along": {"[11-20]": {"in_quanta_of_2e2_over_h_per_nm_of_width": 48.8, "per_area_of_the_cross_section_per_fOhm_m2": 1.25, "the_bulk's_per_fOhm_m2": 1.19, "over_the_bulk's": 1.06, "quanta_with_the_chemical_potential_shifted_by_eV": {"-0.2": 49.3, "-0.1": 48.1, "+0.1": 49.2, "+0.2": 50.7}, "conductivity_over_the_bulk's_if_all_states_had_one_lifetime": 0.985}, "[1-100]": {"in_quanta_of_2e2_over_h_per_nm_of_width": 47.7, "per_area_of_the_cross_section_per_fOhm_m2": 1.23, "the_bulk's_per_fOhm_m2": 1.14, "over_the_bulk's": 1.08, "quanta_with_the_chemical_potential_shifted_by_eV": {"-0.2": 48.6, "-0.1": 47.3, "+0.1": 47.8, "+0.2": 48.9}, "conductivity_over_the_bulk's_if_all_states_had_one_lifetime": 0.985}}, "density_of_states_at_the_chemical_potential_per_eV_and_atom_of_the_conductor": 0.63, "the_bulk's_density_of_states": 0.59, "work_function_eV": 5.44, "excess_energy_eV_per_atom": 0.194, "excess_energy_per_nominal_surface_J_m2": 3.37}, "RPBE": {"lengths_scaled_by": 1.0085, "ballistic_conductance_along": {"[11-20]": {"in_quanta_of_2e2_over_h_per_nm_of_width": 48.3, "per_area_of_the_cross_section_per_fOhm_m2": 1.23, "the_bulk's_per_fOhm_m2": 1.17, "over_the_bulk's": 1.05, "quanta_with_the_chemical_potential_shifted_by_eV": {"-0.2": 48.7, "-0.1": 47.5, "+0.1": 48.9, "+0.2": 50.7}, "conductivity_over_the_bulk's_if_all_states_had_one_lifetime": 0.975}, "[1-100]": {"in_quanta_of_2e2_over_h_per_nm_of_width": 47.2, "per_area_of_the_cross_section_per_fOhm_m2": 1.2, "the_bulk's_per_fOhm_m2": 1.12, "over_the_bulk's": 1.07, "quanta_with_the_chemical_potential_shifted_by_eV": {"-0.2": 48.0, "-0.1": 46.7, "+0.1": 47.4, "+0.2": 48.8}, "conductivity_over_the_bulk's_if_all_states_had_one_lifetime": 0.975}}, "density_of_states_at_the_chemical_potential_per_eV_and_atom_of_the_conductor": 0.668, "the_bulk's_density_of_states": 0.629, "work_function_eV": 5.15, "excess_energy_eV_per_atom": 0.163, "excess_energy_per_nominal_surface_J_m2": 2.76}, "PBEsol+SOC": {"lengths_scaled_by": 0.9967, "ballistic_conductance_along": {"[11-20]": {"in_quanta_of_2e2_over_h_per_nm_of_width": 46.5, "per_area_of_the_cross_section_per_fOhm_m2": 1.2, "the_bulk's_per_fOhm_m2": 1.13, "over_the_bulk's": 1.06, "quanta_with_the_chemical_potential_shifted_by_eV": {"-0.2": 45.7, "-0.1": 46.2, "+0.1": 47.1, "+0.2": 47.8}, "conductivity_over_the_bulk's_if_all_states_had_one_lifetime": 0.979}, "[1-100]": {"in_quanta_of_2e2_over_h_per_nm_of_width": 45.7, "per_area_of_the_cross_section_per_fOhm_m2": 1.18, "the_bulk's_per_fOhm_m2": 1.09, "over_the_bulk's": 1.08, "quanta_with_the_chemical_potential_shifted_by_eV": {"-0.2": 45.4, "-0.1": 45.7, "+0.1": 46.1, "+0.2": 46.3}, "conductivity_over_the_bulk's_if_all_states_had_one_lifetime": 0.979}}, "density_of_states_at_the_chemical_potential_per_eV_and_atom_of_the_conductor": 0.681, "the_bulk's_density_of_states": 0.603}}, "agreement_on_the_conductance_per_area": {"[11-20]": {"range_across_methods_as_percent_of_their_mean": 5, "it_is": "above the bulk's in every method"}, "[1-100]": {"range_across_methods_as_percent_of_their_mean": 4, "it_is": "above the bulk's in every method"}}, "inside_the_film": {"about": "In r²SCAN. The shares of the conductance along [11-20] weigh each state by its projections on the atoms' spheres, which favour d orbitals.", "layers": 14, "spacings_of_the_top_layers_in_the_bulk_and_here_A": [[2.16, 2.079], [2.16, 2.158], [2.16, 2.18]], "percent_of_the_conductance_by_layer_from_the_top": [["Os", 9.8], ["Os", 6.3], ["Os", 6.8], ["Os", 6.9], ["Os", 6.7], ["Os", 6.6], ["Os", 6.8], ["Os", 6.8], ["Os", 6.6], ["Os", 6.7], ["Os", 6.9], ["Os", 6.8], ["Os", 6.3], ["Os", 9.8]], "surface_states": {"about": "States with over three quarters of their weight within 5 Å of the outermost atoms. We haven't tested which of them are topological.", "percent_of_the_conductance": 12, "percent_of_the_atoms_that_lie_there": 43}}, "structure_in_r²SCAN": {"repeat_A": [[2.7405, 0.0, 0.0], [1.3703, 2.3734, 0.0]], "currents'_directions": {"[11-20]": [1.0, 0.0, 0.0], "[1-100]": [0.0, -1.0, 0.0]}, "atoms_A": [["Os", 2.741, 1.582, 7.581], ["Os", 1.37, 0.791, 9.66], ["Os", 2.741, 1.582, 11.818], ["Os", 1.37, 0.791, 13.998], ["Os", 2.741, 1.582, 16.151], ["Os", 1.37, 0.791, 18.307], ["Os", 2.741, 1.582, 20.471], ["Os", 1.37, 0.791, 22.629], ["Os", 2.741, 1.582, 24.793], ["Os", 1.37, 0.791, 26.949], ["Os", 2.741, 1.582, 29.102], ["Os", 1.37, 0.791, 31.282], ["Os", 2.741, 1.582, 33.44], ["Os", 1.37, 0.791, 35.519]]}, "run_times": ["r²SCAN relaxation of a bulk crystal, in VASP, 2 runs (2 atoms): 18 to 80 s each on 16 vCPUs (AMD EPYC, Intel Xeon).", "r²SCAN bands of a bulk crystal, in VASP (2 atoms): 145 s on 16 vCPUs (AMD EPYC).", "PBEsol relaxation of a bulk crystal, in VASP, 2 runs (2 atoms): 9 to 31 s each on 16 vCPUs (AMD EPYC, Intel Xeon).", "PBEsol bands of a bulk crystal, in VASP (2 atoms): 44 s on 16 vCPUs (Intel Xeon).", "RPBE relaxation of a bulk crystal, in VASP, 2 runs (2 atoms): 13 to 30 s each on 16 vCPUs (AMD EPYC, Intel Xeon).", "RPBE bands of a bulk crystal, in VASP (2 atoms): 77 s on 16 vCPUs (AMD EPYC).", "PBEsol bands with spin–orbit coupling of a bulk crystal, in VASP (2 atoms): 180 s on 16 vCPUs (Intel Xeon).", "PBEsol relaxation of a film, in VASP, 2 runs (14 atoms): 298 to 949 s each on 16 vCPUs (AMD EPYC).", "r²SCAN relaxation of a film, in VASP (14 atoms): 1,733 s on 16 vCPUs (Intel Xeon).", "r²SCAN single point of a film, in VASP, 2 runs (14 atoms): 3,787 to 3,933 s each on 16 vCPUs (Intel Xeon).", "r²SCAN bands of a film, in VASP (14 atoms): 8,146 s on 16 vCPUs (AMD EPYC).", "r²SCAN single point of a bulk crystal, in VASP (2 atoms): 44 s on 16 vCPUs (Intel Xeon).", "PBEsol bands of a film, in VASP (14 atoms): 4,271 s on 16 vCPUs (AMD EPYC).", "PBEsol single point of a bulk crystal, in VASP (2 atoms): 14 s on 16 vCPUs (Intel Xeon).", "RPBE bands of a film, in VASP (14 atoms): 3,591 s on 16 vCPUs (AMD EPYC).", "RPBE single point of a bulk crystal, in VASP (2 atoms): 15 s on 16 vCPUs (AMD EPYC).", "PBEsol bands with spin–orbit coupling of a film, in VASP (14 atoms): 15,972 s on 16 vCPUs (AMD EPYC)."]}